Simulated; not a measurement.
{"series": "A free film of brookite (Pbca) TiO2 with (100) faces, 6 layers of cations thick, bare", "what_changes": "the strain", "about": "These values are gathered from the members' own records, and the series may have further members that aren't given here. A pair of members is compared in the methods that have both. The methods disagree on it if two put it in opposite orders, each by more than any stated margin, and it's otherwise too close to tell if one is within that margin. Signs are counted likewise. A percentage is null where the mean size is within the margin. Agreement between methods doesn't show that they're right.", "quantities": [{"quantity": "the mean surface energy of its two faces, in J/m²", "methods_and_checks": ["Single points, in VASP unless another code is named, on r²SCAN+rVV10 structures that the learned potential PET-MAD searched, at 0 K with static nuclei. One-shot HSE06 is HSE06's energy and levels on r²SCAN+rVV10's orbitals, without self-consistency. r²SCAN+rVV10's bare surface energies, as means over Wulff shapes, against 17 measured on oxides, nearly all by calorimetry on powders: 28% off on average (our mark is 25%), and 7 are too large in size; the changes between them are 79% off (mark 50%), and 37 of 49 go the right way. This missed our marks. The measurements disagree too: monoclinic ZrO2 has 3.45 J/m² by its heat of solution (Radha et al., 2009), and 1.93 by that of adsorbing water (Drazin and Castro, 2015). r²SCAN+rVV10's shifts of the outer atoms, against 18 from diffraction on TiO2, Al2O3, MgO and ZnO: 64% off on average (our mark is 40%), and 12 are too large in size; 16 of 18 have the right sign. This missed our marks. A search with twice the effort, from another seed, found a lower form, by over 0.02 J/m², in 0 of 40 bare films that keep their phase. The largest gain was 0.00 J/m², or 0% of their mean surface energy. The records give the forms so found, but a film with no such start may have missed as much."], "members": [{"member": "at -2% biaxial strain", "r²SCAN+rVV10": 1.535, "r²SCAN": 1.309, "PBEsol": 1.157, "LDA": 1.373, "one-shot HSE06": 1.139, "HSE06": 1.146}, {"member": "at its crystal's own lattice", "r²SCAN+rVV10": 1.373, "r²SCAN": 1.153, "PBEsol": 1.009, "LDA": 1.21, "one-shot HSE06": 0.974, "HSE06": 0.983}, {"member": "at +2% biaxial strain", "r²SCAN+rVV10": 1.202, "r²SCAN": 0.987, "PBEsol": 0.851, "LDA": 1.04, "one-shot HSE06": 0.802, "HSE06": 0.81}, {"member": "with its lattice free", "r²SCAN+rVV10": 1.31, "r²SCAN": 1.074, "PBEsol": 0.948, "LDA": 1.199, "one-shot HSE06": 0.909, "HSE06": 0.919}], "agreement": {"margin": 0.02, "all methods": {"on_each_member's_sign": {"agree": 4, "disagree": 0}, "on_each_pair's_order": {"agree": 5, "disagree": 0, "too_close_to_tell": 1}}, "r²SCAN against r²SCAN+rVV10": {"on_each_member's_sign": {"agree": 4, "disagree": 0}, "on_each_pair's_order": {"agree": 6, "disagree": 0}, "mean_difference": -0.224, "mean_absolute_difference_as_percent_of_the_mean_size": 16.5, "mean_absolute_difference_in_changes_between_members_as_percent_of_their_mean_size": 6.5}, "PBEsol against r²SCAN+rVV10": {"on_each_member's_sign": {"agree": 4, "disagree": 0}, "on_each_pair's_order": {"agree": 6, "disagree": 0}, "mean_difference": -0.364, "mean_absolute_difference_as_percent_of_the_mean_size": 26.8, "mean_absolute_difference_in_changes_between_members_as_percent_of_their_mean_size": 7.8}, "LDA against r²SCAN+rVV10": {"on_each_member's_sign": {"agree": 4, "disagree": 0}, "on_each_pair's_order": {"agree": 5, "disagree": 0, "too_close_to_tell": 1}, "mean_difference": -0.149, "mean_absolute_difference_as_percent_of_the_mean_size": 11.0, "mean_absolute_difference_in_changes_between_members_as_percent_of_their_mean_size": 14.7}, "one-shot HSE06 against r²SCAN+rVV10": {"on_each_member's_sign": {"agree": 4, "disagree": 0}, "on_each_pair's_order": {"agree": 6, "disagree": 0}, "mean_difference": -0.399, "mean_absolute_difference_as_percent_of_the_mean_size": 29.4, "mean_absolute_difference_in_changes_between_members_as_percent_of_their_mean_size": 1.5}, "HSE06 against r²SCAN+rVV10": {"on_each_member's_sign": {"agree": 4, "disagree": 0}, "on_each_pair's_order": {"agree": 6, "disagree": 0}, "mean_difference": -0.39, "mean_absolute_difference_as_percent_of_the_mean_size": 28.8, "mean_absolute_difference_in_changes_between_members_as_percent_of_their_mean_size": 0.9}}}, {"quantity": "the film's energy over the compound's usual crystal, in meV per cation", "methods_and_checks": ["Single points, in VASP unless another code is named, on r²SCAN+rVV10 structures that the learned potential PET-MAD searched, at 0 K with static nuclei. One-shot HSE06 is HSE06's energy and levels on r²SCAN+rVV10's orbitals, without self-consistency. r²SCAN+rVV10's bare surface energies, as means over Wulff shapes, against 17 measured on oxides, nearly all by calorimetry on powders: 28% off on average (our mark is 25%), and 7 are too large in size; the changes between them are 79% off (mark 50%), and 37 of 49 go the right way. This missed our marks. The measurements disagree too: monoclinic ZrO2 has 3.45 J/m² by its heat of solution (Radha et al., 2009), and 1.93 by that of adsorbing water (Drazin and Castro, 2015). r²SCAN+rVV10's shifts of the outer atoms, against 18 from diffraction on TiO2, Al2O3, MgO and ZnO: 64% off on average (our mark is 40%), and 12 are too large in size; 16 of 18 have the right sign. This missed our marks. A search with twice the effort, from another seed, found a lower form, by over 0.02 J/m², in 0 of 40 bare films that keep their phase. The largest gain was 0.00 J/m², or 0% of their mean surface energy. The records give the forms so found, but a film with no such start may have missed as much."], "members": [{"member": "at -2% biaxial strain", "r²SCAN+rVV10": 434.5, "r²SCAN": 363.7, "PBEsol": 300.8, "LDA": 352.9, "one-shot HSE06": 294.0, "HSE06": 297.6}, {"member": "at its crystal's own lattice", "r²SCAN+rVV10": 382.3, "r²SCAN": 305.6, "PBEsol": 250.6, "LDA": 319.1, "one-shot HSE06": 239.7, "HSE06": 243.5}, {"member": "at +2% biaxial strain", "r²SCAN+rVV10": 369.5, "r²SCAN": 287.1, "PBEsol": 237.2, "LDA": 323.3, "one-shot HSE06": 226.6, "HSE06": 230.1}, {"member": "with its lattice free", "r²SCAN+rVV10": 364.0, "r²SCAN": 282.7, "PBEsol": 233.1, "LDA": 316.1, "one-shot HSE06": 221.0, "HSE06": 224.7}], "agreement": {"margin": 3.0, "all methods": {"on_each_member's_sign": {"agree": 4, "disagree": 0}, "on_each_pair's_order": {"agree": 4, "disagree": 1, "too_close_to_tell": 1}}, "r²SCAN against r²SCAN+rVV10": {"on_each_member's_sign": {"agree": 4, "disagree": 0}, "on_each_pair's_order": {"agree": 6, "disagree": 0}, "mean_difference": -77.8, "mean_absolute_difference_as_percent_of_the_mean_size": 20.1, "mean_absolute_difference_in_changes_between_members_as_percent_of_their_mean_size": 17.6}, "PBEsol against r²SCAN+rVV10": {"on_each_member's_sign": {"agree": 4, "disagree": 0}, "on_each_pair's_order": {"agree": 6, "disagree": 0}, "mean_difference": -132.0, "mean_absolute_difference_as_percent_of_the_mean_size": 34.1, "mean_absolute_difference_in_changes_between_members_as_percent_of_their_mean_size": 4.0}, "LDA against r²SCAN+rVV10": {"on_each_member's_sign": {"agree": 4, "disagree": 0}, "on_each_pair's_order": {"agree": 4, "disagree": 1, "too_close_to_tell": 1}, "mean_difference": -59.7, "mean_absolute_difference_as_percent_of_the_mean_size": 15.4, "mean_absolute_difference_in_changes_between_members_as_percent_of_their_mean_size": 54.2}, "one-shot HSE06 against r²SCAN+rVV10": {"on_each_member's_sign": {"agree": 4, "disagree": 0}, "on_each_pair's_order": {"agree": 6, "disagree": 0}, "mean_difference": -142.0, "mean_absolute_difference_as_percent_of_the_mean_size": 36.7, "mean_absolute_difference_in_changes_between_members_as_percent_of_their_mean_size": 3.5}, "HSE06 against r²SCAN+rVV10": {"on_each_member's_sign": {"agree": 4, "disagree": 0}, "on_each_pair's_order": {"agree": 6, "disagree": 0}, "mean_difference": -139.0, "mean_absolute_difference_as_percent_of_the_mean_size": 35.8, "mean_absolute_difference_in_changes_between_members_as_percent_of_their_mean_size": 3.6}}}, {"quantity": "the film's gap, in eV", "methods_and_checks": ["Single points, in VASP unless another code is named, on r²SCAN+rVV10 structures that the learned potential PET-MAD searched, at 0 K with static nuclei. One-shot HSE06 is HSE06's energy and levels on r²SCAN+rVV10's orbitals, without self-consistency. The crystals' ionisation energies in HSE06, one-shot or self-consistent, against 9 from photoemission on oxides and GaN: 7% off on average (our mark is 10%), and 3 are too large in size; the changes between them are 71% off (mark 50%), and 24 of 27 go the right way. This missed our marks. A search with twice the effort, from another seed, found a lower form, by over 0.02 J/m², in 0 of 40 bare films that keep their phase. The largest gain was 0.00 J/m², or 0% of their mean surface energy. The records give the forms so found, but a film with no such start may have missed as much. One-shot gaps are wider than self-consistent ones by 10% in TiO2, 32% in CeO2, and within 5% of them in our other compounds that had both."], "members": [{"member": "at -2% biaxial strain", "r²SCAN+rVV10": 2.76, "one-shot HSE06": 4.31, "HSE06": 3.93}, {"member": "at its crystal's own lattice", "r²SCAN+rVV10": 2.72, "one-shot HSE06": 4.27, "HSE06": 3.88}, {"member": "at +2% biaxial strain", "r²SCAN+rVV10": 2.68, "one-shot HSE06": 4.23, "HSE06": 3.84}, {"member": "with its lattice free", "r²SCAN+rVV10": 2.74, "one-shot HSE06": 4.29, "HSE06": 3.89}], "agreement": {"margin": 0.05, "all methods": {"on_each_member's_sign": {"agree": 4, "disagree": 0}, "on_each_pair's_order": {"agree": 1, "disagree": 0, "too_close_to_tell": 5}}, "one-shot HSE06 against r²SCAN+rVV10": {"on_each_member's_sign": {"agree": 4, "disagree": 0}, "on_each_pair's_order": {"agree": 2, "disagree": 0, "too_close_to_tell": 4}, "mean_difference": 1.55, "mean_absolute_difference_as_percent_of_the_mean_size": 56.9, "mean_absolute_difference_in_changes_between_members_as_percent_of_their_mean_size": null}, "HSE06 against r²SCAN+rVV10": {"on_each_member's_sign": {"agree": 4, "disagree": 0}, "on_each_pair's_order": {"agree": 1, "disagree": 0, "too_close_to_tell": 5}, "mean_difference": 1.16, "mean_absolute_difference_as_percent_of_the_mean_size": 42.6, "mean_absolute_difference_in_changes_between_members_as_percent_of_their_mean_size": null}}}, {"quantity": "the crystal's ionisation energy through the film's faces, as their mean, in eV", "methods_and_checks": ["Single points, in VASP unless another code is named, on r²SCAN+rVV10 structures that the learned potential PET-MAD searched, at 0 K with static nuclei. One-shot HSE06 is HSE06's energy and levels on r²SCAN+rVV10's orbitals, without self-consistency. The crystals' ionisation energies in HSE06, one-shot or self-consistent, against 9 from photoemission on oxides and GaN: 7% off on average (our mark is 10%), and 3 are too large in size; the changes between them are 71% off (mark 50%), and 24 of 27 go the right way. This missed our marks. A search with twice the effort, from another seed, found a lower form, by over 0.02 J/m², in 0 of 40 bare films that keep their phase. The largest gain was 0.00 J/m², or 0% of their mean surface energy. The records give the forms so found, but a film with no such start may have missed as much. One-shot gaps are wider than self-consistent ones by 10% in TiO2, 32% in CeO2, and within 5% of them in our other compounds that had both."], "members": [{"member": "at -2% biaxial strain", "r²SCAN+rVV10": 7.93, "one-shot HSE06": 8.62, "HSE06": 8.7}, {"member": "at its crystal's own lattice", "r²SCAN+rVV10": 8.01, "one-shot HSE06": 8.72, "HSE06": 8.78}, {"member": "at +2% biaxial strain", "r²SCAN+rVV10": 8.04, "one-shot HSE06": 8.72, "HSE06": 8.8}, {"member": "with its lattice free", "r²SCAN+rVV10": 8.09, "one-shot HSE06": 8.8, "HSE06": 8.87}], "agreement": {"margin": 0.05, "all methods": {"on_each_member's_sign": {"agree": 4, "disagree": 0}, "on_each_pair's_order": {"agree": 4, "disagree": 0, "too_close_to_tell": 2}}, "one-shot HSE06 against r²SCAN+rVV10": {"on_each_member's_sign": {"agree": 4, "disagree": 0}, "on_each_pair's_order": {"agree": 4, "disagree": 0, "too_close_to_tell": 2}, "mean_difference": 0.698, "mean_absolute_difference_as_percent_of_the_mean_size": 8.7, "mean_absolute_difference_in_changes_between_members_as_percent_of_their_mean_size": 21.6}, "HSE06 against r²SCAN+rVV10": {"on_each_member's_sign": {"agree": 4, "disagree": 0}, "on_each_pair's_order": {"agree": 4, "disagree": 0, "too_close_to_tell": 2}, "mean_difference": 0.77, "mean_absolute_difference_as_percent_of_the_mean_size": 9.6, "mean_absolute_difference_in_changes_between_members_as_percent_of_their_mean_size": 11.8}}}, {"quantity": "the mean surface stress, in N/m", "methods_and_checks": ["Single points, in VASP unless another code is named, on r²SCAN+rVV10 structures that the learned potential PET-MAD searched, at 0 K with static nuclei. One-shot HSE06 is HSE06's energy and levels on r²SCAN+rVV10's orbitals, without self-consistency. It hasn't been checked against measurements. A search with twice the effort, from another seed, found a lower form, by over 0.02 J/m², in 0 of 40 bare films that keep their phase. The largest gain was 0.00 J/m², or 0% of their mean surface energy. The records give the forms so found, but a film with no such start may have missed as much."], "members": [{"member": "at -2% biaxial strain", "r²SCAN+rVV10": -2.37}, {"member": "at its crystal's own lattice", "r²SCAN+rVV10": -2.82}, {"member": "at +2% biaxial strain", "r²SCAN+rVV10": -3.3}]}]}